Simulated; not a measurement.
{"formula": "La2Ru2Ir3B4", "space_group": "Fmmm", "property": "Mössbauer parameters", "of": {"nucleus": "193Ir"}, "method": {"name": "r²SCAN", "program": "dft", "known_error": "These runs use's own PAW data, which differ from the ground state's."}, "notes": ["Spin–orbit coupling is left out, which can move the gradients at and beside Ir. In our tests it moved some heavy elements' by next to nothing, and Bi's in Bi₂Se₃ by over half."], "values": {"sites": {"Ir1": {"isomer_shift_mm_per_s": 0.54, "quadrupole_splitting_mm_per_s": 3.47, "Vzz_1e21_V_per_m2": 22.0, "asymmetry": 0.39, "Vzz_axis": "along a"}, "Ir2": {"isomer_shift_mm_per_s": 0.95, "quadrupole_splitting_mm_per_s": 5.02, "Vzz_1e21_V_per_m2": 32.3, "asymmetry": 0.2, "Vzz_axis": "along b"}}, "mean_isomer_shift_mm_per_s": 0.82}, "structure": {"cell": {"a": 5.56, "b": 9.934, "c": 11.486}, "sites": [["La", "8i", 0, 0, 0.3611], ["Ru", "8e", 0.25, 0.25, 0], ["Ir", "4a", 0, 0, 0], ["Ir", "8f", 0.25, 0.25, 0.25], ["B", "16m", 0, 0.1647, 0.1279]], "relaxed_in": "r²SCAN", "starting_structure": "a calculated one from the Open Quantum Materials Database"}, "ground_state": {"method": "r²SCAN", "program": "dft", "energy_above_hull_meV_per_atom": 0, "magnetic_order": "none"}, "notes_on_the_results": {"notes": ["The parameters are for atoms at rest. Velocities are for the γ ray of 73 keV. The splitting has the sign of eQVzz, for the ground level's tabulated quadrupole moment Q of +751 mb (Stone, IAEA, INDC(NDS)-0833, 2021). A site's number counts its element's sites in the structure's order.", "By Löwdin's projections in the DFT code, Ir1's d orbitals hold 7.80 electrons, and dxy + dx²−y² − (dxz + dyz)/2 − dz² is −0.28, with z along the axis of Vzz; Ir2's d orbitals hold 7.81 electrons, and dxy + dx²−y² − (dxz + dyz)/2 − dz² is −0.35, with z along the axis of Vzz. These counts move charge from anions to cations, so they compare only between sites with like neighbours, and to about 0.03 electron. A positive imbalance makes Vzz more positive, but uneven p orbitals, which aren't counted, often outweigh it.", "The isomer shift is against Ir metal, from the density at the nucleus by a straight line that is fitted to the measured shifts of 7 sites. So few sites make the known error itself unsure, and five of them are complex ions, which we calculated in salts of our own choice."]}, "run_times": {"this_property": ["r²SCAN single point with electric field gradients (11 atoms, 1,372 k-points): 84 s on 4 vCPUs (Intel Xeon).", "r²SCAN single point with electric field gradients on a coarser k-mesh as a check (11 atoms, 640 k-points): 47 s on 4 vCPUs (Intel Xeon).", "r²SCAN single point (11 atoms, 640 k-points): 15 s on 16 vCPUs (AMD EPYC).", "Together these used 13 vCPU-minutes."]}}